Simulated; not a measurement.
{"formula": "Yb5Rh4Ge10", "space_group": "P4/mbm", "property": "Bader charges", "method": {"name": "r²SCAN, with Bader's analysis of the density", "program": "our DFT code", "known_error": "In our tests on over 100 crystals, our DFT code's and VASP's mean charges of an element differed by 0.01 e in the median, and by about 0.3 e at most, in perchlorates, where our DFT code's match a calculation with all the electrons."}, "notes": ["Sites are numbered by element in the order of the structure's list, and are given only where an element's atoms differ by 0.05 e or more.", "A Bader charge is not an oxidation state: in a salt it's usually smaller, and in an alloy it also counts how the atoms share the space.", "Our own script averages the atoms' charges, and gives any maximum of the density on a bond between two like atoms of a non-metal or metalloid to those atoms.", "Electrons between the atoms, as in an electride, count as an atom's unless the density has a maximum there.", "The values leave out spin–orbit coupling.", "The remaining notes are on the crystal's structure and ground state.", "r²SCAN binds trivalent Yb too weakly, by about 0.6 eV for each Yb atom beyond its usual error, and divalent YbCl₂ by 0.4, in our tests against measurement. It also puts Yb's filled 4f levels too high, which narrows the gap of a compound of divalent Yb or closes it."], "caution": "The crystal's structure or ground state is in some doubt; see the notes after the results.", "structure": {"cell": {"a": 12.938, "c": 4.302}, "sites": [["Yb", "2a", 0, 0, 0], ["Yb", "4h", 0.1137, 0.6137, 0.5], ["Yb", "4h", 0.3256, 0.8256, 0.5], ["Rh", "8i", 0.0207, 0.2452, 0], ["Ge", "4g", 0.4327, 0.9327, 0], ["Ge", "8i", 0.1625, 0.8, 0], ["Ge", "8j", 0.0035, 0.1578, 0.5]], "relaxed_in": "r²SCAN", "starting_structure": "a calculated one from the Materials Project"}, "values": {"mean_charges_e": {"Yb": 1.47, "Rh": -0.95, "Ge": -0.35}, "charges_of_unlike_sites_e": {"Yb1": 1.43, "Yb2": 1.5, "Yb3": 1.45, "Ge1": -0.71, "Ge2": -0.35, "Ge3": -0.18}, "mean_basin_volumes_Å3": {"Yb": 15.7, "Rh": 20.1, "Ge": 20.1}}, "ground_state": {"method": "r²SCAN", "program": "our DFT code", "energy_above_hull_meV_per_atom": 6, "magnetic_order": "antiferromagnetic", "kind_of_order_is_decided_in_this_method": false}, "notes_on_the_results": {"notes": ["The remaining notes are on the crystal's structure and ground state.", "The magnetic order is undecided, since the lowest states are too close to rank with confidence. DFT often gives a metal weak moments that the real one lacks, so this one's may not be real.", "Spin–orbit coupling takes the ground state's density of states at the Fermi level from 1.13 to 1.70 per eV per atom. So large a change may come from a sharp peak, and is then unreliable.", "Spin–orbit coupling takes the ground state's largest spin moment from 0.34 to 0.20 μB."]}, "run_times": {"this_property": ["Our DFT code, r²SCAN single point with Bader charges, with its SCF unconverged (38 atoms, 126 k-points, spin-polarised): 39 min on 16 vCPUs (AMD EPYC).", "Our DFT code, r²SCAN single point with Bader charges (38 atoms, 126 k-points, spin-polarised): 90 min on 32 vCPUs (Intel Xeon).", "Together these used 58 vCPU-hours."]}}